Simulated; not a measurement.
{"formula": "ScZr2Fe4Ge4", "space_group": "Immm", "property": "orbital make-up of the electronic states", "method": {"name": "r²SCAN, with Löwdin's projections of the states", "program": "our DFT code", "known_error": "In our tests on 61 crystals, our DFT code and VASP agreed within 0.05 eV on a centre and 1 point on a share nine times in ten, but another choice of orbitals often changes a share by 10 to 60% of itself, and typically moves a centre by 0.1 eV, or by 0.3 for an early metal's d and 0.7 for a metal's p."}, "notes": ["Our DFT code projects the states on free atoms' orbitals, made orthogonal by Löwdin's method, and our own script averages over energy, so counts and shares are approximate.", "A shell's centre is the mean energy of the middle 80% of its filled states, over all its element's atoms, and its marks are the means around their 10% and 90% points. Its count includes its share of the bonds, so a formally empty shell has one too.", "Energies are from the Fermi level, and states are counted down to −12 eV, or −17 for Sc 3d, Zr 4d, Ge 4s and Ge 4p. A shell may have gaps between its marks, so its centre is a mean and needn't be a level. Weight in a distant band can pull a mark far out, and the centre too.", "Densities of states are of both spins, and are converged to about 5%, except beside narrow peaks and in dips. Those at the Fermi level are averaged over about 0.1 eV, so beside a steep edge they take in its tail.", "The rest of the states lies in shells that aren't named, such as most elements' outer s, or in no orbital, as between the atoms. Most metals' empty p shells aren't projected on, so their neighbours' counts and shares take in part of that weight.", "The d shell of Sc is wide enough to take in part of the neighbours' states, so its weight in the filled states and at the Fermi level can be too high.", "The remaining notes are on the crystal's structure and ground state.", "r²SCAN puts the magnetic metals Cr, Fe and Co too low in energy beside many of their compounds, so one that has been made can seem unstable, most of all where that element is among its competing phases.", "r²SCAN can give a metal moments that are too large, or that the real one lacks, and can choose the wrong order."], "caution": "The crystal's structure or ground state is in some doubt; see the notes after the results.", "structure": {"cell": {"a": 4.007, "b": 6.645, "c": 13.027}, "sites": [["Sc", "2a", 0, 0, 0], ["Zr", "4j", 0.5, 0, 0.3725], ["Fe", "8l", 0, 0.3158, 0.3246], ["Ge", "4h", 0, 0.1959, 0.5], ["Ge", "4i", 0, 0, 0.2198]], "relaxed_in": "r²SCAN", "starting_structure": "a calculated one from the Open Quantum Materials Database"}, "values": {"filled_shells": {"Sc 3d": {"electrons_per_atom": 1.9, "centre_eV": -2.16, "lower_mark_eV": -6.3, "upper_mark_eV": -0.3}, "Zr 4d": {"electrons_per_atom": 3.2, "centre_eV": -2.44, "lower_mark_eV": -6.9, "upper_mark_eV": -0.5}, "Fe 3d": {"electrons_per_atom": 6.8, "centre_eV": -2.62, "lower_mark_eV": -4.4, "upper_mark_eV": -0.8}, "Ge 4s": {"electrons_per_atom": 1.4, "centre_eV": -9.49, "lower_mark_eV": -10.8, "upper_mark_eV": -5.7}, "Ge 4p": {"electrons_per_atom": 3.2, "centre_eV": -3.51, "lower_mark_eV": -5.8, "upper_mark_eV": -1.3}}, "states_at_the_fermi_level_per_eV_per_atom": 0.49, "mean_states_per_eV_per_atom_in_ranges_from_the_fermi_level": {"−1.5 to 0 eV": 0.72, "−0.3 to 0 eV": 0.51, "0 to 0.3 eV": 0.49, "0 to 1.5 eV": 0.69}, "shares_at_the_fermi_level_percent": {"Fe 3d": 56, "Zr 4d": 17, "Sc 3d": 12, "Ge 4p": 8, "Ge 4s": 1, "the rest": 7}, "states_at_the_fermi_level_per_eV_per_atom_of_its_element": {"Sc 3d": 0.65, "Zr 4d": 0.45, "Fe 3d": 0.74, "Ge 4s": 0.01, "Ge 4p": 0.11}}, "ground_state": {"method": "r²SCAN", "program": "our DFT code", "energy_above_hull_meV_per_atom": 24, "magnetic_order": "antiferromagnetic"}, "notes_on_the_results": {"notes": ["Within 1.5 eV of the Fermi level the density of states, per eV and atom and averaged over about 0.1 eV, is highest (1.07) at −1.30 eV. Within 1.5 eV of the Fermi level it is lowest (0.45) at −0.30 eV.", "The remaining notes are on the crystal's structure and ground state.", "In its magnetic order, a distortion strains the crystal by up to 0.2% and shifts atoms by up to 0.02 Å, which is averaged out in the structure that is given."]}, "run_times": {"this_property": ["Our DFT code, r²SCAN single point with density of states (22 atoms, 180 k-points, 1,210-point k-mesh for the density of states, spin-polarised): 3.3 min on 16 vCPUs (AMD EPYC)."]}}